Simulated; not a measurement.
{"formula": "Hf(Se2O5)(SeO4)", "space_group": "Cc", "property": "refractive index and optical absorption", "method": {"name": "r²SCAN by independent particles, moved to HSE06's gap, without excitons, local fields, phonons or spin–orbit coupling", "program": "dft", "known_error": "In our tests on 54 crystals with direct gaps over 1.2 eV, it missed the refractive index measured below the gap by 3% on average, while Abbe numbers were about a quarter too high, and absorption near the edge was often only half the measured."}, "notes": ["Coordinates of k are in the reciprocal axes of the conventional cell.", "The remaining notes are on the crystal's structure and ground state.", "The gap in r²SCAN is typically 20 to 30% too narrow, by our tests."], "structure": {"cell": {"a": 13.9, "b": 6.809, "c": 10.064, "beta": 119.7}, "sites": [["Hf", "4a", 0, 0.1999, 0], ["Se", "4a", 0.1212, 0.4857, 0.8126], ["Se", "4a", 0.2649, 0.0039, 0.2997], ["Se", "4a", 0.3475, 0.393, 0.7044], ["O", "4a", 0.0416, 0.4636, 0.1261], ["O", "4a", 0.049, 0.327, 0.8553], ["O", "4a", 0.1513, 0.0713, 0.1373], ["O", "4a", 0.1516, 0.3166, 0.4139], ["O", "4a", 0.2291, 0.3655, 0.8347], ["O", "4a", 0.3367, 0.1293, 0.718], ["O", "4a", 0.3434, 0.2042, 0.3321], ["O", "4a", 0.4278, 0.3781, 0.6239], ["O", "4a", 0.449, 0.4395, 0.8841]], "relaxed_in": "r²SCAN", "starting_structure": "a calculated one from the Alexandria database"}, "values": {"refractive_index_at_long_wavelengths": 1.81, "electronic_permittivity": 3.27, "refractive_index_at_589_nm": 1.84, "refractive_index_at_589_nm_by_polarisation": {"nearly perpendicular to the ab plane": 1.82, "at 4° from a": 1.84, "along b": 1.86}, "birefringence_at_long_wavelengths": 0.038, "birefringence_at_589_nm": 0.043, "abbe_number": 35, "onset_of_direct_absorption_at_1_per_μm_eV": 5.46, "onset_above_band_gap_eV": 0.03, "onset_of_direct_absorption_at_10_per_μm_eV": 5.58, "direct_absorption_at_589_nm_per_μm": 0, "efficiency_of_an_ideal_solar_cell_0.5_μm_thick_by_direct_absorption_percent": 0.0}, "ground_state": {"method": "r²SCAN", "program": "dft", "energy_above_hull_meV_per_atom": 28, "magnetic_order": "none"}, "notes_on_the_results": {"notes": ["Every transition is moved up by 1.13 eV, which makes the least direct gap 5.45 eV, as in HSE06. That is also its band gap, to within 0.02 eV.", "The transition across r²SCAN's least direct gap, at the zone-boundary point k = (0.5, 0.5, −0.5), is weak: its Kane energy 2|p|²/m is 0.11 eV, as a mean over polarisations. The first transition at that point whose mean Kane energy is 1 eV or more lies 0.66 eV higher.", "The polarisations' onsets lie close together: their spread, from where one reaches 1 per μm to where all do, is 0.05 eV.", "Up to 12 eV, the mean ε₂, smoothed by 0.1 eV, has peaks of 4.1 at 8.3 eV and 2.7 at 10.2 eV.", "The onsets share the error of HSE06's gap. In our tests on crystals other than halides to which it gave 4 to 6 eV, HSE06 missed 14 measured band gaps by 0.4 eV on average, nearly always too narrow, and 28 edges of absorption by as much, either way."]}, "run_times": {"this_property": ["HSE06 single point with band energies (26 atoms, 16 k-points, bands at 3 k-points): 39 s on 16 vCPUs (AMD EPYC).", "r²SCAN single point with independent-particle optics (26 atoms, 48 k-points, 223 bands, k·p interpolation between the k-points): 2.9 min on 4 vCPUs (AMD EPYC).", "r²SCAN single point with independent-particle optics (26 atoms, 48 k-points, 1 k-point for the optics, 58 empty bands): 27 s on 16 vCPUs (AMD EPYC).", "Together these used 29 vCPU-minutes."]}}